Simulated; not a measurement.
{"formula": "MoO2(OH)2·H2O", "space_group": "Pc", "property": "Bader charges", "method": {"name": "r²SCAN+rVV10, with Bader's analysis of the density", "program": "our DFT code", "known_error": "In our tests on over 100 crystals, our DFT code's and VASP's mean charges of an element differed by 0.01 e in the median, and by about 0.3 e at most, in perchlorates, where our DFT code's match a calculation with all the electrons."}, "notes": ["Sites are numbered by element in the order of the structure's list, and are given only where an element's atoms differ by 0.05 e or more.", "A Bader charge is not an oxidation state: in a salt it's usually smaller, and in an alloy it also counts how the atoms share the space.", "Our own script averages the atoms' charges, and gives any maximum of the density on a bond between two like atoms of a non-metal or metalloid to those atoms.", "The remaining notes are on the crystal's structure and ground state.", "The gap in r²SCAN+rVV10 is typically 20 to 30% too narrow, by our tests."], "caution": "The crystal's structure or ground state is in some doubt; see the notes after the results.", "structure": {"cell": {"a": 6.501, "b": 3.972, "c": 7.843, "beta": 103.36}, "sites": [["Mo", "2a", 0, 0.0473, 0], ["O", "2a", 0.0082, 0.479, 0.026], ["O", "2a", 0.2876, 0.037, 0.5986], ["O", "2a", 0.548, 0.4636, 0.1917], ["O", "2a", 0.7117, 0.079, 0.4832], ["O", "2a", 0.9881, 0.005, 0.7777], ["H", "2a", 0.3838, 0.1658, 0.1232], ["H", "2a", 0.4473, 0.3593, 0.7043], ["H", "2a", 0.6128, 0.3681, 0.307], ["H", "2a", 0.6777, 0.2232, 0.5746]], "relaxed_in": "r²SCAN+rVV10", "starting_structure": "a calculated one from the Alexandria database"}, "values": {"mean_charges_e": {"Mo": 2.86, "O": -1.08, "H": 0.64}, "charges_of_unlike_sites_e": {"O1": -0.94, "O2": -1.14, "O3": -1.23, "O4": -1.13, "O5": -0.96}, "mean_basin_volumes_Å3": {"Mo": 9.1, "O": 16.0, "H": 1.8}}, "ground_state": {"method": "r²SCAN+rVV10", "program": "our DFT code", "energy_above_hull_meV_per_atom": 50, "magnetic_order": "none"}, "notes_on_the_results": {"notes": ["The basins leave out 2% of the cell, where the density is under 0.001 electrons per bohr³.", "The remaining notes are on the crystal's structure and ground state.", "The crystal lies 50 meV per atom above another structure of this formula, one from the Materials Project in space group P2_1/c."]}, "run_times": {"this_property": ["Our DFT code, r²SCAN+rVV10 single point with Bader charges (20 atoms, 200 k-points): 15 s on 16 vCPUs (Intel Xeon)."]}}